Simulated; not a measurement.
{"formula": "LiSc(CO3)2", "space_group": "R-3", "property": "spin–orbit splittings at the band edges", "method": {"name": "r²SCAN with spin–orbit coupling", "program": "dft", "known_error": "In our tests on 11 semiconductors with no atom heavier than tellurium, r²SCAN's split-off energies were typically 5% under the measured ones (in Carrier and Wei, arXiv:cond-mat/0403409), while its gaps are usually too narrow, and its spin splittings have had only one test against measurement (Sakano et al., arXiv:1205.3005)."}, "notes": ["The bands, and so the gap, were made self-consistent with spin–orbit coupling, with no atom moved.", "The crystal has an inversion, which with time reversal keeps every level twofold, so no band's spins are split.", "Coordinates of k are in the reciprocal axes of the conventional cell.", "The remaining notes are on the crystal's structure and ground state.", "The gap in r²SCAN is typically 20 to 30% too narrow, by our tests."], "values": {"r²SCAN_gap_without_the_coupling_eV": 4.56, "r²SCAN_gap_with_the_coupling_eV": 4.56, "valence_top_at": "zone-boundary point k = (0.5, 0, 0.5)", "conduction_bottom_at": "zone-boundary point k = (0, 0, 1.5)", "valence_spin_splitting_meV": 0, "valence_spin_splitting_coefficient_α_eV_Å": 0, "conduction_spin_splitting_meV": 0, "conduction_spin_splitting_coefficient_α_eV_Å": 0}, "structure": {"cell": {"a": 4.72, "c": 15.273}, "sites": [["Li", "3a", 0, 0, 0], ["Sc", "3b", 0, 0, 0.5], ["C", "6c", 0, 0, 0.2483], ["O", "18f", 0.0082, 0.2761, 0.2481]], "relaxed_in": "r²SCAN", "starting_structure": "a calculated one, made by putting other elements into a structure from the Materials Project or the Crystallography Open Database and relaxing it with the learned potential PET-OMat"}, "ground_state": {"method": "r²SCAN", "program": "dft", "energy_above_hull_meV_per_atom": 0, "magnetic_order": "none"}, "notes_on_the_results": {"notes": ["Without the coupling, neither edge is a threefold level that lies clear of the other bands, so no split-off energy is given.", "The remaining notes are on the crystal's structure and ground state.", "The crystal's relaxation began in space group P-1 with 10 atoms in the primitive cell, and ended within 0.03 Å of the higher symmetry of space group R-3."]}, "run_times": {"this_property": ["r²SCAN+SOC single point with band energies (10 atoms, 100 k-points, with a search for the band edges over many further k-points): 5 s on 16 vCPUs (AMD EPYC)."]}}